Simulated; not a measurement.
{"formula": "C", "space_group": "P6_3/mmc", "property": "dilute substitutional solute", "of": {"solute": "Co"}, "method": {"name": "r²SCAN+rVV10 supercell, relaxed in a fixed cell and corrected for its strain", "program": "dft", "known_error": "In pure non-magnetic metals, plain r²SCAN missed 22 measured heats of solution by 0.13 eV on average and up to 0.5, 32 changes of volume by 0.6 Å³ and up to 3.8, with transition metals' the worst, and 18 bindings with a vacancy by 0.07 eV and up to 0.2, and all three heats at saturation were 0.3 to 0.7 eV too high."}, "notes": ["One atom of Co took the place of one of C in a supercell of 80 atoms that repeats every 9.3 Å, and the atoms were relaxed in the fixed cell. Each of two unlike sites was calculated.", "No site between the atoms was calculated. Each relaxation kept its starting symmetry, so a lower form with less would have been missed. Zero-point motion and the entropy of vibrations are left out.", "An element's sites are numbered in the order in which the structure lists them."], "caution": "Some of these results are doubtful; see the notes after them.", "structure": {"cell": {"a": 2.455, "c": 6.679}, "sites": [["C", "2b", 0, 0, 0.25], ["C", "2c", "1/3", "2/3", 0.25]], "relaxed_in": "r²SCAN+rVV10", "starting_structure": "a measured one from the Crystallography Open Database"}, "values": {"replaces": "C", "site": ["C", "2b", 0, 0, 0.25], "heat_of_solution_from_its_element_eV": 4.91, "heat_of_solution_at_saturation_eV": 4.91, "change_of_volume_Å3_per_solute_atom": 3.3, "solute_moment_μB": 0.2}, "ground_state": {"method": "r²SCAN+rVV10", "program": "dft", "energy_above_hull_meV_per_atom": 0, "magnetic_order": "none"}, "notes_on_the_results": {"notes": ["Its heat of solution on C1 is 4.91 eV, counted from ferromagnetic fcc Co (space group Fm-3m, lower in r²SCAN+rVV10 than its usual form). It would be 4.95 eV on C2. None of the compounds of Co that were calculated would form first, so the heat at saturation is the same. The higher that is, the less dissolves. r²SCAN puts the magnetic metal Co too low in energy beside many of its compounds, so a heat that is counted from it may be some tenths of an eV too high, above all where the solute loses its moment.", "Relaxing moves the nearest atoms: 3 C by 0.10 Å outwards on average. By the cell's stress and the host's bulk modulus, each atom of Co would swell the crystal by 3.3 Å³, or 38% of a mean atom's volume. The Co has a moment of 0.23 μB. A real solute's may fluctuate or be screened, which this calculation can't show, and its size and heat depend on it.", "The whole cell has a net moment of 0.8 μB.", "Only the neutral solute was calculated. The host's bands only touch or overlap slightly, so the real crystal may have a gap, and a charged solute may then cost less.", "The remaining notes are on the crystal's structure and ground state.", "The ground state's bands, in r²SCAN+rVV10, touch or overlap only slightly, and that functional can close a real gap."]}, "run_times": {"this_property": ["Choice of a supercell: 2 s on 16 vCPUs (Intel Xeon).", "r²SCAN+rVV10 single point, 7 runs: from 12 s (4 atoms, 4,800 k-points) to 9.1 min (80 atoms, 240 k-points, spin-polarised) on 16 vCPUs (AMD EPYC), summing to 19 min.", "r²SCAN+rVV10 relaxation in a fixed cell, 6 runs (80 atoms, 3×3×3 k-mesh): from 50 s (6 steps) to 1.7 min (13 steps) on 16 vCPUs (AMD EPYC), summing to 7.5 min.", "Together these used 7.2 vCPU-hours.", "Its runs, timed or not, include those on the perfect crystal, but not any shared ones behind its elements' energies and its competing phases."]}}